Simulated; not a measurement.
{"formula": "LiV3O(PO4)3", "space_group": "P2_1/m", "property": "Bader charges", "method": {"name": "r²SCAN+U (U = 1 eV on V), with Bader's analysis of the density", "program": "our DFT code", "known_error": "In our tests on over 100 crystals, our DFT code's and VASP's mean charges of an element differed by 0.01 e in the median, and by about 0.3 e at most, in perchlorates, where our DFT code's match a calculation with all the electrons."}, "notes": ["Sites are numbered by element in the order of the structure's list, and are given only where an element's atoms differ by 0.05 e or more.", "A Bader charge is not an oxidation state: in a salt it's usually smaller, and in an alloy it also counts how the atoms share the space.", "Our own script averages the atoms' charges, and gives any maximum of the density on a bond between two like atoms of a non-metal or metalloid to those atoms.", "The remaining notes are on the crystal's structure and ground state.", "In our tests on oxides, the gap in r²SCAN with a U missed measured ones by 0.5 eV on average, and was about as often too wide as too narrow.", "r²SCAN+U can choose the wrong magnetic order, or give one to a crystal that really has none."], "caution": "The crystal's structure or ground state is in some doubt; see the notes after the results.", "structure": {"cell": {"a": 7.29, "b": 6.263, "c": 10.62, "beta": 99.8}, "sites": [["Li", "2e", 0.3872, 0.25, 0.8688], ["V", "2a", 0, 0, 0], ["V", "2e", 0.3591, 0.25, 0.1981], ["V", "2e", 0.7729, 0.25, 0.4481], ["P", "2e", 0.2262, 0.25, 0.4771], ["P", "2e", 0.6953, 0.25, 0.1232], ["P", "2e", 0.7351, 0.25, 0.7714], ["O", "2e", 0.0196, 0.25, 0.4154], ["O", "2e", 0.1402, 0.25, 0.0961], ["O", "2e", 0.3454, 0.25, 0.3695], ["O", "2e", 0.495, 0.25, 0.0472], ["O", "2e", 0.6537, 0.25, 0.2601], ["O", "2e", 0.7976, 0.25, 0.6441], ["O", "2e", 0.9101, 0.25, 0.882], ["O", "4f", 0.2032, 0.5446, 0.9031], ["O", "4f", 0.2786, 0.0518, 0.5588], ["O", "4f", 0.3849, 0.5588, 0.2017]], "relaxed_in": "r²SCAN+U (U = 1 eV on V)", "starting_structure": "a calculated one from the Materials Project"}, "values": {"mean_charges_e": {"Li": 0.93, "V": 2.12, "P": 3.89, "O": -1.46}, "charges_of_unlike_sites_e": {"V1": 2.04, "V2": 2.26, "V3": 2.06, "O1": -1.46, "O2": -1.13, "O3": -1.42, "O4": -1.49, "O5": -1.49, "O6": -1.54, "O7": -1.48, "O8": -1.5, "O9": -1.48, "O10": -1.49}, "mean_basin_volumes_Å3": {"Li": 3.9, "V": 8.0, "P": 2.8, "O": 15.3}}, "ground_state": {"method": "r²SCAN+U", "program": "our DFT code", "energy_above_hull_meV_per_atom": 34, "magnetic_order": "ferromagnetic", "kind_of_order_is_decided_in_this_method": false}, "notes_on_the_results": {"notes": ["The remaining notes are on the crystal's structure and ground state.", "The magnetic order is undecided, since the lowest states are too close to rank with confidence.", "The gap depends on the order: in r²SCAN+U and on the same k-points, another state, with opposed spins and no net moment, has a gap that is 0.05 eV wider."]}, "run_times": {"this_property": ["Our DFT code, r²SCAN+U single point with Bader charges (40 atoms, 96 k-points, spin-polarised): 2.9 min on 16 vCPUs (Intel Xeon)."]}}